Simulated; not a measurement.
{"formula": "RbBaAg2Te4", "space_group": "I4mm", "property": "plasma frequency and Fermi velocity", "method": {"name": "r²SCAN+rVV10", "program": "The DFT code and BoltzTraP2 26.3.1", "known_error": "In our tests on 28 metals, its plasma frequencies missed the measured ones by 13% in the median and were mostly too high, most of all in the magnets Fe and FeSn, at 1.7 and 2.6 times the measured."}, "notes": ["BoltzTraP2 interpolated the bands from 11760 irreducible k-points. The sums over the Fermi surface are at 300 K, without spin–orbit coupling. The plasma frequency is Drude's, unscreened. All electrons are taken to have one mean free path λ, which isn't calculated. Correlations that make electrons heavier are left out."], "caution": "Some of these results are doubtful; see the notes after them.", "structure": {"cell": {"a": 4.543, "c": 24.607}, "sites": [["Rb", "2a", 0, 0, 0], ["Ag", "4b", 0, 0.5, 0.1351], ["Ba", "2a", 0, 0, 0.7635], ["Te", "2a", 0, 0, 0.2114], ["Te", "2a", 0, 0, 0.5671], ["Te", "4b", 0, 0.5, 0.3768]], "relaxed_in": "r²SCAN+rVV10", "starting_structure": "a calculated one, made by putting other elements into a structure from the Materials Project or the Crystallography Open Database and relaxing it with the learned potential PET-OMat"}, "values": {"plasma_frequency_eV": 4.42, "rms_fermi_velocity_1e5_m_per_s": 9.94, "resistivity_times_mean_free_path_1e-16_ohm_m2": 33.3, "lowest_plasma_frequency_eV": 0.09, "highest_plasma_frequency_eV": 5.42, "resistivity_times_mean_free_path_along_best_axis_1e-16_ohm_m2": 22.2, "resistivity_times_mean_free_path_along_worst_axis_1e-16_ohm_m2": null}, "ground_state": {"method": "r²SCAN+rVV10", "program": "dft", "energy_above_hull_meV_per_atom": 0, "magnetic_order": "none"}, "notes_on_the_results": {"notes": ["The plasma frequency is 5.42 eV in the ab plane and 0.09 along c, with a root mean square of 4.42. On their own k-mesh, these sums have 0.24 states per eV and atom at the Fermi level.", "The resistivity times λ is 22.2 × 10⁻¹⁶ Ω m² in the ab plane and 24000 along c, with a harmonic mean of 33.3. A product of over 999 isn't given as a value, since it is only rough, and the k-mesh's noise can make it far too low.", "A plasma frequency under 0.2 eV may be mostly the k-mesh's noise.", "The remaining notes are on the crystal's structure and ground state.", "Spin–orbit coupling takes the ground state's density of states at the Fermi level from 0.25 to 0.18 per eV per atom."]}, "run_times": {"this_property": ["r²SCAN+rVV10 single point with band energies (8 atoms, 243 k-points, bands at 40 k-points): 18 s on 4 vCPUs (AMD EPYC).", "r²SCAN+rVV10 single point with band energies, 20 runs (8 atoms, 243 k-points): from 17 s (bands at 87 k-points) to 1.8 min (bands at 1,680 k-points) on 16 vCPUs, summing to 13 min.", "BoltzTraP2, band interpolation and Boltzmann transport, 5 runs (8 atoms, 4 bands): from 6 s (40 irreducible k-points) to 16 s (1,380 irreducible k-points) on 4 vCPUs (Intel Xeon), summing to 42 s.", "BoltzTraP2, band interpolation and Boltzmann transport, 2 runs (8 atoms, 4 bands): 60 s (3,927 irreducible k-points) and 10 min (11,760 irreducible k-points) on 32 vCPUs (AMD EPYC).", "Together these used 9.7 vCPU-hours."]}}